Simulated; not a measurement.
{"formula": "Zr3RuN", "space_group": "Cmcm", "property": "Mössbauer parameters", "of": {"nucleus": "99Ru"}, "method": {"name": "r²SCAN", "program": "dft", "known_error": "In our tests its isomer shifts missed 11 measured ones by 0.06 mm/s on average, of a range of 1.9."}, "notes": ["The parameters are for atoms at rest. Velocities are for the γ ray of 89.4 keV. The coupling is eQVzz, for the excited level's tabulated quadrupole moment Q of +231 mb (Stone, IAEA, INDC(NDS)-0833, 2021).", "The isomer shift is against Ru metal, from the density at the nucleus by a straight line that is fitted to the measured shifts of 11 sites. Four of those are complex ions, which we calculated in salts of our own choice. We haven't compared this nucleus's calculated couplings with measured ones."], "structure": {"cell": {"a": 3.296, "b": 11.6, "c": 8.784}, "sites": [["Zr", "4c", 0, 0.0572, 0.25], ["Zr", "8f", 0, 0.3691, 0.0587], ["Ru", "4c", 0, 0.744, 0.25], ["N", "4a", 0, 0, 0]], "relaxed_in": "r²SCAN", "starting_structure": "a calculated one from the Alexandria database"}, "values": {"sites": {"Ru": {"isomer_shift_mm_per_s": 0.16, "quadrupole_coupling_mm_per_s": 0.55, "Vzz_1e21_V_per_m2": 7.08, "asymmetry": 0.79, "Vzz_axis": "along a"}}}, "ground_state": {"method": "r²SCAN", "program": "dft", "energy_above_hull_meV_per_atom": 57, "magnetic_order": "none"}, "notes_on_the_results": {"notes": ["By Löwdin's projections, Ru's d orbitals hold 7.41 electrons, and dxy + dx²−y² − (dxz + dyz)/2 − dz² is +0.04, with z along the axis of Vzz. These counts move charge from anions to cations, so they compare only between sites with like neighbours, and to about 0.03 electron. A positive imbalance makes Vzz more positive, but uneven p orbitals, which aren't counted, often outweigh it."]}, "run_times": {"this_property": ["r²SCAN single point with electric field gradients, 2 runs (10 atoms): 11 s (1,176 k-points) and 19 s (2,430 k-points) on 16 vCPUs (AMD EPYC).", "r²SCAN single point (10 atoms, 600 k-points): 33 s on 4 vCPUs (AMD EPYC).", "Together these used 10 vCPU-minutes."]}}